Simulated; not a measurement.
{"formula": "La4O4Se2S", "space_group": "Amm2", "property": "spontaneous polarisation and its reversal", "method": {"name": "r²SCAN, with a search for a non-polar structure from which the Berry phase could be followed, at 0 K", "program": "The DFT code, with our own scripts for that search", "known_error": "The error of these figures isn't known, since our tests against measurement counted no such run."}, "notes": ["References were sought only in the crystal's primitive cell. An antipolar order that needs a larger cell wasn't tried, and could lie far lower, even below the crystal.", "The remaining notes are on the crystal's structure and ground state.", "The gap in r²SCAN is typically 20 to 30% too narrow, by our tests."], "caution": "Some of these results are doubtful; see the notes after them.", "structure": {"cell": {"a": 8.497, "b": 4.082, "c": 13.141}, "sites": [["La", "2a", 0, 0, 0], ["La", "2b", 0.5, 0, 0.0249], ["La", "4c", 0.2326, 0, 0.6913], ["O", "2a", 0, 0, 0.5889], ["O", "2b", 0.5, 0, 0.6232], ["O", "4c", 0.2415, 0, 0.0948], ["Se", "4c", 0.3543, 0, 0.3633], ["S", "2a", 0, 0, 0.3149]], "relaxed_in": "r²SCAN", "starting_structure": "a calculated one, made by putting other elements into a structure from the Materials Project or the Crystallography Open Database and relaxing it with the learned potential PET-OMat"}, "values": {"spontaneous_polarisation_μC_per_cm2": null, "switching_barrier_upper_bound_meV_per_atom": null, "polar_well_depth_upper_bound_meV_per_atom": null, "ideal_switching_field_upper_bound_MV_per_cm": null}, "ground_state": {"method": "r²SCAN", "program": "dft", "energy_above_hull_meV_per_atom": 2, "magnetic_order": "none"}, "notes_on_the_results": {"notes": ["No polarisation or barrier is given. The reference is a non-polar structure halfway to the reversed crystal, but the electrons' state and its Berry phase couldn't be followed smoothly to it. Each atom is taken straight to a nearby place of its kind in the reversed copy, so routes on which a group turns far, and most on which layers slide, aren't tried.", "Relaxed with its symmetry held, the reference has space group C2/m, and came out 12.0 meV per atom above the crystal.", "With its own axes and origin, it has a = 13.226 Å, b = 4.094 Å, c = 8.432 Å and beta = 95.26°, with La at 4i (0.3359, 0, 0.8796), La at 4i (0.3441, 0, 0.3961), O at 4i (0.2465, 0, 0.6215), O at 4i (0.2637, 0, 0.1297), Se at 4i (0.0226, 0, 0.3131) and S at 2a (0, 0, 0).", "This reference did relax, but we give no depth for the polar well where a calculation on its route failed or is in doubt.", "The search went on to far references, which take a large shear, or a shift of over 1.2 Å for some atom or 0.56 Å as a root mean square, but any that DFT was given couldn't be relaxed, or changed too far as it relaxed."]}, "run_times": {"this_property": ["r²SCAN relaxation, 2 runs (11 atoms, 48 k-points): 14 s (2 steps) and 27 s (8 steps) on 4 vCPUs (Intel Xeon).", "r²SCAN relaxation, 4 runs (11 atoms): from 5 s (36 k-points, 4 steps) to 31 s (200 k-points, 11 steps) on 16 vCPUs, summing to 85 s.", "r²SCAN single point (11 atoms, 200 k-points): 23 s on 4 vCPUs (Intel Xeon).", "r²SCAN single point with band energies (11 atoms, 48 k-points, bands at 90 k-points): 9 s on 16 vCPUs (Intel Xeon).", "r²SCAN single point with band energies, 4 runs (11 atoms, 48 k-points): from 10 s (bands at 15 k-points) to 16 s (bands at 30 k-points) on 4 vCPUs (Intel Xeon), summing to 55 s.", "r²SCAN single point with Berry-phase polarisation, 10 runs (11 atoms, 256 k-points): 9 to 25 s each on 16 vCPUs, summing to 2.7 min.", "r²SCAN single point with Berry-phase polarisation (11 atoms, 256 k-points): 32 s on 4 vCPUs (Intel Xeon).", "Together these used 78 vCPU-minutes."]}}